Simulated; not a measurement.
{"formula": "CuAg2Au8", "space_group": "C2/m", "property": "Bader charges", "method": {"name": "r²SCAN, with Bader's analysis of the density", "program": "our DFT code", "known_error": "In our tests on over 100 crystals, our DFT code's and VASP's mean charges of an element differed by 0.01 e in the median, and by about 0.3 e at most, in perchlorates, where our DFT code's match a calculation with all the electrons."}, "notes": ["A Bader charge is not an oxidation state: in a salt it's usually smaller, and in an alloy it also counts how the atoms share the space.", "Our own script averages the atoms' charges, and gives any maximum of the density on a bond between two like atoms of a non-metal or metalloid to those atoms.", "Electrons between the atoms, as in an electride, count as an atom's unless the density has a maximum there.", "The values leave out spin–orbit coupling."], "values": {"mean_charges_e": {"Cu": 0.44, "Ag": 0.26, "Au": -0.12}, "mean_basin_volumes_Å3": {"Cu": 11.6, "Ag": 15.4, "Au": 18.1}}, "structure": {"cell": {"a": 14.721, "b": 4.079, "c": 6.451, "beta": 105.26}, "sites": [["Cu", "2a", 0, 0, 0], ["Ag", "4i", 0.2746, 0, 0.3653], ["Au", "4i", 0.0896, 0, 0.4423], ["Au", "4i", 0.179, 0, 0.9092], ["Au", "4i", 0.3661, 0, 0.8242], ["Au", "4i", 0.4557, 0, 0.2677]], "relaxed_in": "r²SCAN", "starting_structure": "a calculated one from the Alexandria database"}, "ground_state": {"method": "r²SCAN", "program": "our DFT code", "energy_above_hull_meV_per_atom": 18, "magnetic_order": "none"}, "run_times": {"this_property": ["Our DFT code, r²SCAN single point with Bader charges (11 atoms, 540 k-points): 21 s on 16 vCPUs (AMD EPYC)."]}}